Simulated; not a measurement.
{"formula": "Zr6ZnGa5", "space_group": "Immm", "property": "orbital make-up of the electronic states", "method": {"name": "r²SCAN, with Löwdin's projections of the states", "program": "our DFT code", "known_error": "In our tests on 61 crystals, our DFT code and VASP agreed within 0.05 eV on a centre and 1 point on a share nine times in ten, but another choice of orbitals often changes a share by 10 to 60% of itself, and typically moves a centre by 0.1 eV, or by 0.3 for an early metal's d and 0.7 for a metal's p."}, "notes": ["Our DFT code projects the states on free atoms' orbitals, made orthogonal by Löwdin's method, and our own script averages over energy, so counts and shares are approximate.", "A shell's centre is the mean energy of the middle 80% of its filled states, over all its element's atoms, and its marks are the means around their 10% and 90% points. Its count includes its share of the bonds, so a formally empty shell has one too.", "In our tests against measurement (in arXiv:1505.05245 and arXiv:2007.11150), r²SCAN put the d states of Zn and Cd 1.6 to 3.2 eV too high.", "Energies are from the Fermi level, and states are counted down to −17 eV. A shell may have gaps between its marks, so its centre is a mean and needn't be a level. Weight in a distant band can pull a mark far out, and the centre too.", "Densities of states are of both spins, and are converged to about 5%, except beside narrow peaks and in dips. Those at the Fermi level are averaged over about 0.1 eV, so beside a steep edge they take in its tail.", "The rest of the states lies in shells that aren't named, such as most elements' outer s, or in no orbital, as between the atoms. Most metals' empty p shells aren't projected on, so their neighbours' counts and shares take in part of that weight."], "values": {"filled_shells": {"Zr 4d": {"electrons_per_atom": 3.2, "centre_eV": -1.82, "lower_mark_eV": -5.4, "upper_mark_eV": -0.3}, "Zn 3d": {"electrons_per_atom": 9.9, "centre_eV": -7.31, "lower_mark_eV": -7.5, "upper_mark_eV": -7.1}, "Ga 4s": {"electrons_per_atom": 1.1, "centre_eV": -6.75, "lower_mark_eV": -8.5, "upper_mark_eV": -3.6}, "Ga 4p": {"electrons_per_atom": 2.3, "centre_eV": -2.68, "lower_mark_eV": -6.3, "upper_mark_eV": -0.9}}, "states_at_the_fermi_level_per_eV_per_atom": 0.65, "mean_states_per_eV_per_atom_in_ranges_from_the_fermi_level": {"−1.5 to 0 eV": 0.7, "−0.3 to 0 eV": 0.72, "0 to 0.3 eV": 0.57, "0 to 1.5 eV": 0.5}, "shares_at_the_fermi_level_percent": {"Zr 4d": 77, "Ga 4p": 15, "Ga 4s": 2, "the rest": 6}, "states_at_the_fermi_level_per_eV_per_atom_of_its_element": {"Zr 4d": 0.99, "Zn 3d": 0.016, "Ga 4s": 0.032, "Ga 4p": 0.23}}, "structure": {"cell": {"a": 4.309, "b": 8.017, "c": 12.916}, "sites": [["Zr", "4g", 0, 0.2522, 0], ["Zr", "8l", 0, 0.249, 0.333], ["Zn", "2b", 0, 0.5, 0.5], ["Ga", "2c", 0.5, 0.5, 0], ["Ga", "4i", 0, 0, 0.1624], ["Ga", "4j", 0.5, 0, 0.332]], "relaxed_in": "r²SCAN", "starting_structure": "a calculated one from the Alexandria database"}, "ground_state": {"method": "r²SCAN", "program": "our DFT code", "energy_above_hull_meV_per_atom": 125, "magnetic_order": "none"}, "notes_on_the_results": {"notes": ["Within 1.5 eV of the Fermi level the density of states, per eV and atom and averaged over about 0.1 eV, is highest (0.81) at −1.25 eV. Within 1.5 eV of the Fermi level it is lowest (0.39) at +0.85 eV."]}, "run_times": {"this_property": ["Our DFT code, r²SCAN single point with density of states (12 atoms, 9×9×9 k-mesh, 17×17×17 k-mesh for the density of states): 3.0 min on 16 vCPUs (Intel Xeon)."]}}